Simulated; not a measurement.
{"material": "amorphous Co₄₄P₂₅Fe₁₆Ta₁₅", "nominal_atomic_percent": {"Co": 44.0, "Fe": 16.0, "P": 25.0, "Ta": 15.0}, "how_its_cells_were_made": "The learned potential PET-OMat-S 1.0 cooled 4 melts of about 100 atoms (starting temperature 1900 to 2100 K) at 20 to 23 K/ps, with its pressure corrected to DFT's, to 45% of their starting temperature, and then to 300 K in a few ps. VASP, in r²SCAN at one k-point, with collinear spin from a ferromagnetic start, then relaxed each glass's atoms and volume at 0 K. So fast a quench leaves more disorder than a real glass has, and the composition may really crystallise or unmix.", "cell": "Number 2 of 4. One cell's values scatter about the glass's.", "atoms_in_the_cell": {"Co": 44, "Fe": 16, "P": 25, "Ta": 15}, "structure": {"method": "A learned potential's quench, relaxed in r²SCAN by VASP.", "cubic_cell_side_angstrom": 10.634, "positions_angstrom": {"Co": [[6.29, 4.85, 1.44], [6.22, 2.91, 8.08], [10.24, 6.58, 4.25], [6.13, 7.89, 5.39], [4.97, 8.93, 3.33], [8.77, 8.24, 5.53], [7.04, 8.46, 7.73], [1.73, 2.57, 1.35], [4.09, 4.36, 8.35], [4.57, 10.0, 5.65], [10.47, 4.81, 5.89], [2.49, 8.06, 2.49], [6.04, 0.71, 10.18], [2.49, 0.79, 5.09], [10.18, 0.48, 9.2], [7.81, 0.0, 8.73], [8.43, 3.54, 1.83], [5.35, 7.42, 9.64], [5.86, 5.75, 4.06], [3.36, 5.5, 3.67], [1.79, 5.24, 9.58], [2.34, 9.24, 6.56], [8.21, 6.04, 2.72], [9.49, 7.3, 0.61], [0.25, 5.17, 1.25], [7.66, 6.43, 9.32], [3.88, 3.82, 1.82], [2.0, 0.07, 2.48], [5.12, 9.18, 0.78], [4.11, 1.82, 8.92], [9.94, 5.67, 9.39], [10.52, 9.7, 6.77], [7.84, 1.58, 6.46], [6.55, 3.78, 5.76], [4.04, 5.38, 10.61], [7.19, 1.97, 4.01], [7.14, 7.6, 0.96], [2.32, 5.23, 6.92], [4.66, 0.9, 3.67], [1.39, 0.76, 7.54], [4.19, 2.67, 6.51], [8.19, 1.62, 0.07], [0.61, 1.72, 3.59], [2.01, 3.0, 8.3]], "Fe": [[6.34, 2.36, 1.79], [7.7, 3.85, 9.94], [1.39, 4.24, 3.29], [10.38, 1.14, 1.07], [8.12, 5.85, 5.14], [3.99, 9.78, 9.22], [4.88, 3.37, 3.84], [8.93, 8.52, 2.89], [2.91, 7.54, 0.06], [9.3, 0.11, 4.68], [8.18, 0.66, 2.35], [5.68, 0.39, 7.7], [1.48, 9.29, 8.77], [10.27, 2.58, 7.25], [5.36, 3.19, 10.42], [8.58, 9.84, 0.49]], "P": [[0.82, 7.26, 9.67], [6.76, 9.07, 9.91], [7.21, 4.15, 3.54], [8.4, 10.05, 6.75], [8.5, 2.06, 8.55], [2.95, 3.33, 10.29], [2.97, 9.64, 0.78], [10.42, 3.15, 2.18], [2.45, 5.75, 1.61], [0.31, 7.22, 2.33], [8.54, 5.37, 0.58], [0.47, 4.5, 7.92], [6.02, 10.62, 2.13], [0.27, 1.09, 5.7], [1.54, 5.89, 4.91], [6.86, 7.7, 3.32], [2.86, 2.19, 3.26], [4.92, 8.53, 7.24], [10.29, 10.45, 2.76], [8.5, 6.85, 7.28], [3.05, 9.51, 4.12], [3.44, 0.66, 7.13], [5.86, 5.2, 9.41], [5.78, 1.5, 5.59], [4.3, 4.78, 5.7]], "Ta": [[3.2, 7.11, 8.3], [0.53, 9.19, 0.73], [1.81, 0.93, 10.06], [8.41, 4.33, 7.46], [0.65, 8.88, 4.44], [3.63, 7.32, 5.31], [4.06, 1.22, 1.05], [10.41, 3.17, 10.05], [0.54, 7.25, 6.96], [5.93, 6.05, 7.1], [9.4, 8.58, 8.92], [9.29, 3.07, 4.67], [6.94, 10.07, 4.53], [4.81, 6.85, 1.94], [1.74, 3.15, 5.64]]}}, "density": {"method": "The volume that VASP's r²SCAN gave after the learned potential's quench.", "known_error": "Against 31 measured amorphous metals it was 3% high on average, and its root-mean-square error in a change was 9%.", "g_per_cm3": 9.63}}